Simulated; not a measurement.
{"formula": "KSn2P2", "space_group": "R-3m", "property": "Bader charges", "method": {"name": "r²SCAN+rVV10, with Bader's analysis of the density", "program": "our DFT code", "known_error": "In our tests on over 100 crystals, our DFT code's and VASP's mean charges of an element differed by 0.01 e in the median, and by about 0.3 e at most, in perchlorates, where our DFT code's match a calculation with all the electrons."}, "notes": ["A Bader charge is not an oxidation state: in a salt it's usually smaller, and in an alloy it also counts how the atoms share the space.", "Our own script averages the atoms' charges, and gives any maximum of the density on a bond between two like atoms of a non-metal or metalloid to those atoms.", "Electrons between the atoms, as in an electride, count as an atom's unless the density has a maximum there.", "The values leave out spin–orbit coupling."], "values": {"mean_charges_e": {"K": 0.76, "Sn": 0.67, "P": -1.05}, "mean_basin_volumes_Å3": {"K": 21.3, "Sn": 23.7, "P": 30.6}}, "structure": {"cell": {"a": 3.94, "c": 29.001}, "sites": [["K", "3a", 0, 0, 0], ["Sn", "6c", 0, 0, 0.2095], ["P", "6c", 0, 0, 0.4138]], "relaxed_in": "r²SCAN+rVV10", "starting_structure": "a calculated one, made by putting other elements into a structure from the Materials Project or the Crystallography Open Database and relaxing it with the learned potential PET-OMat"}, "ground_state": {"method": "r²SCAN+rVV10", "program": "our DFT code", "energy_above_hull_meV_per_atom": 0, "magnetic_order": "none"}, "run_times": {"this_property": ["Our DFT code, r²SCAN+rVV10 single point with Bader charges (5 atoms, 784 k-points): 13 s on 4 vCPUs (Intel Xeon)."]}}